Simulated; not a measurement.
{"material": "amorphous SiO₂/largely crystalline HfO₂ with an oxide layer of 50% Ca and 50% Mg", "family": "dipole layers between amorphous silica and largely crystalline hafnia", "design": {"dopant": "Mg", "codopant": "Ca", "share": 50}, "added_cations_1e14_per_cm2": {"Ca": 3.63, "Mg": 3.63}, "method": "Learned potentials made this structure. NEP89 quenched the two films, and PET-MAD relaxed them, and then, with every mass set to 25 u, melted the middle of the stack at 5000 K, held it at 3200 K for 4.5 ps, cooled it to 1400 K in 9 ps and then to 100 K, and relaxed it. r²SCAN at 500 eV (PAW, Γ point, dipole correction) then relaxed it for up to 12 steps, towards 0.12 eV/Å. Atoms tagged 0 stayed where the potentials put them, and those tagged 2 moved as one body. The undoped stacks' and crystalline oxides' values were calculated beforehand in the DFT code, with the same PAW files. A threshold shift is the vacuum step of a blank, which is the same stack with a layer of HfO₂, less this stack's.", "check_against_measurements": "This method missed its check: for six elements, differences between mean shifts were 0.32 V off, where 0.25 was allowed and predicting no change gives 0.44. That supports a large change's direction, and not its size. The other quantities are unchecked. No measured shift was compared for Ca.", "limits": "There is no silicon channel, gate metal or fixed charge, and the layer was put at the interface by hand. The potentials have no explicit long-range electrostatics. PET-MAD's energies favour large dipoles more than r²SCAN's do, so it probably exaggerates differences between layers. The slab's free faces can set its gap. The melt's height is fixed by an assumed volume for each oxide, which the added thickness mostly repeats.", "note": "This is one small glass. Its step scatters from glass to glass by 0.6 to 1.2 V, depending on the layer, so only the mean of many is a prediction. A state's shares are as the DFT code divides it among the atoms, and another division would give other shares.", "zero_of_the_shifts": "The blank only adds HfO₂ to HfO₂, which should shift nothing, yet its vacuum step lies 0.26 ± 0.05 V from that of the stack with no layer, for an unknown cause. So the zero of these shifts is unsure by about that much, and those from the blank were mostly more negative than the measured ones.", "threshold_shift_of_all_cells_V": {"mean": -0.598, "standard_error": 0.076, "cells": 128, "mean_from_the_stack_with_no_layer": -0.333}, "r2SCAN": {"vacuum_step_hafnia_less_silica_eV": -1.033, "slab_gap_eV": 3.648, "highest_filled_state_shares": {"Si": 0.0, "O": 0.94, "Hf": 0.04, "Ca": 0.0, "Mg": 0.01}, "lowest_empty_state_shares": {"Si": 0.0, "O": 0.42, "Hf": 0.57, "Ca": 0.01, "Mg": 0.0}, "threshold_shift_V": 0.071, "largest_force_left_eV_per_angstrom": 0.064, "dopants": {"Ca": {"effective_coordination_number": 4.56, "oxygen_bond_angstrom": 2.375, "share_of_its_oxygens_on_Si": 0.32, "share_of_its_oxygens_on_Hf": 0.74}, "Mg": {"effective_coordination_number": 4.39, "oxygen_bond_angstrom": 2.051, "share_of_its_oxygens_on_Si": 0.31, "share_of_its_oxygens_on_Hf": 0.75}}, "Si_O_Si_bridges": 45, "oxygens_on_one_Si": 6, "O_O_bonds": 0}, "structure_from_the_learned_potentials": {"cell_angstrom": [10.5, 10.5, 28.0], "elements": "Si O Si O O Si Si O Si O O O O Si O Si O O O O Si O Si O O Si Si Si O O O O Si O O Si O O O Si O O O Si O Si O O O O O O O Si Si O O O O O O O Si Si Si O Si O O Si O O Hf Hf Hf Hf Hf O O O Hf Hf O Hf Hf O O O O O O Hf O O O O O O Hf Hf O Hf O O O O O O Hf O O O Hf O Hf O Hf Hf O O O O O Hf O Hf O O O O O Hf Hf O Hf Hf O O O O O O O O Ca Mg O O Mg O Ca Ca O Mg O O O Mg Ca O", "tags": "1111001010010000000001011110000101010010101000101011001100011111111100112221222221112211211212121111121211121212221211212212121212211221211121221111111111111111", "positions_angstrom": [[6.823, 4.743, 8.901], [9.472, 0.484, 12.283], [1.476, 2.552, 10.652], [10.036, 9.944, 9.948], [0.617, 8.298, 5.599], [5.634, 7.336, 8.28], [4.943, 4.525, 12.814], [6.863, 6.361, 8.73], [9.746, 9.508, 11.495], [8.092, 10.269, 7.676], [0.619, 5.64, 5.735], [5.191, 7.997, 9.654], [3.835, 1.949, 5.109], [0.667, 4.243, 6.565], [4.625, 6.351, 7.454], [8.202, 0.136, 6.081], [4.425, 3.103, 7.351], [7.179, 9.641, 5.269], [0.771, 4.534, 8.164], [8.822, 2.155, 8.31], [4.677, 1.736, 8.189], [5.371, 4.182, 9.556], [8.435, 2.931, 6.943], [2.141, 9.744, 10.013], [6.56, 4.845, 12.573], [2.755, 6.248, 11.338], [4.268, 3.286, 10.367], [1.352, 7.004, 6.195], [7.817, 1.752, 5.958], [5.42, 7.312, 5.108], [9.778, 3.491, 6.243], [8.506, 8.542, 11.725], [3.579, 0.453, 5.752], [6.87, 0.36, 12.813], [2.006, 3.444, 6.132], [2.194, 9.185, 11.535], [9.753, 10.49, 5.601], [1.272, 7.04, 7.829], [2.99, 7.793, 11.596], [5.799, 8.831, 5.674], [3.022, 10.022, 12.622], [2.869, 7.014, 5.647], [1.869, 1.769, 11.972], [7.788, 0.97, 8.724], [6.238, 1.427, 8.513], [0.658, 9.84, 6.097], [7.798, 4.341, 10.152], [2.009, 0.063, 5.542], [10.431, 6.054, 10.058], [0.725, 9.852, 7.706], [7.733, 0.711, 10.343], [1.099, 1.556, 9.392], [3.978, 0.544, 7.33], [3.627, 3.347, 5.955], [0.062, 5.127, 11.399], [2.687, 3.629, 10.308], [5.976, 8.555, 7.267], [4.214, 4.76, 5.356], [7.401, 4.099, 7.466], [1.383, 5.764, 12.164], [0.662, 8.936, 12.049], [4.173, 1.796, 9.724], [7.847, 4.235, 11.759], [1.117, 5.915, 8.946], [7.981, 1.09, 11.92], [4.109, 5.532, 11.845], [0.9, 10.433, 9.213], [9.131, 5.186, 12.229], [4.566, 9.791, 5.191], [4.319, 6.324, 5.851], [0.226, 3.572, 10.985], [2.501, 6.034, 9.764], [6.865, 4.397, 21.36], [9.452, 2.644, 22.459], [4.202, 9.646, 22.452], [2.42, 3.428, 15.622], [9.454, 9.643, 22.456], [8.305, 0.897, 22.884], [5.456, 6.144, 20.876], [2.734, 6.146, 21.072], [1.618, 4.397, 21.363], [1.844, 6.065, 18.196], [6.741, 4.432, 19.28], [7.763, 2.682, 18.703], [9.451, 6.142, 22.458], [5.496, 4.399, 22.835], [6.224, 2.623, 17.495], [2.91, 7.498, 14.626], [0.246, 7.898, 22.825], [4.342, 0.509, 18.688], [4.687, 0.146, 14.5], [1.618, 7.897, 21.355], [10.206, 7.045, 14.798], [8.304, 4.397, 22.887], [2.668, 1.718, 14.634], [0.245, 4.392, 22.833], [0.854, 9.779, 14.886], [3.223, 9.811, 16.593], [2.8, 9.453, 14.683], [0.449, 2.705, 18.538], [6.836, 7.794, 19.248], [6.867, 7.891, 21.357], [8.464, 9.171, 15.044], [2.731, 2.648, 21.075], [6.986, 0.816, 19.325], [1.145, 4.081, 14.3], [8.928, 8.737, 17.891], [0.207, 2.639, 20.877], [4.679, 2.996, 18.676], [7.986, 6.142, 21.065], [0.184, 6.659, 17.457], [5.452, 2.654, 20.876], [6.868, 0.896, 21.357], [2.731, 9.647, 21.064], [9.998, 9.999, 18.881], [5.494, 0.898, 22.824], [5.945, 9.676, 18.584], [2.72, 9.668, 18.479], [8.305, 7.889, 22.884], [4.028, 4.894, 18.743], [7.981, 2.648, 21.07], [3.055, 7.9, 22.882], [9.303, 3.915, 18.412], [4.202, 2.648, 22.462], [9.372, 1.33, 18.458], [1.616, 0.896, 21.358], [1.455, 0.833, 19.256], [3.055, 0.895, 22.883], [5.678, 6.368, 16.758], [0.204, 9.648, 20.871], [5.496, 7.897, 22.828], [5.357, 6.43, 18.622], [6.552, 9.767, 14.621], [3.054, 4.4, 22.892], [4.203, 6.147, 22.461], [10.113, 8.567, 16.03], [5.454, 9.642, 20.869], [2.57, 5.484, 16.389], [6.199, 8.131, 13.676], [3.624, 2.565, 17.127], [0.211, 6.142, 20.878], [1.883, 7.875, 19.249], [0.245, 0.891, 22.831], [7.978, 9.644, 21.075], [8.886, 6.272, 18.718], [4.263, 6.252, 15.445], [4.356, 8.24, 18.563], [8.061, 2.694, 12.201], [1.352, 6.057, 14.589], [0.904, 2.697, 16.684], [8.356, 7.235, 13.605], [6.163, 8.761, 11.42], [6.147, 10.053, 16.665], [4.478, 0.863, 16.41], [0.821, 9.574, 17.537], [4.419, 4.559, 14.306], [1.432, 4.378, 19.208], [3.63, 1.362, 12.997], [0.576, 1.641, 13.864], [4.688, 3.064, 11.987]]}, "structure_after_r2SCAN": {"cell_angstrom": [10.5, 10.5, 28.0], "elements": "Si O Si O O Si Si O Si O O O O Si O Si O O O O Si O Si O O Si Si Si O O O O Si O O Si O O O Si O O O Si O Si O O O O O O O Si Si O O O O O O O Si Si Si O Si O O Si O O Hf Hf Hf Hf Hf O O O Hf Hf O Hf Hf O O O O O O Hf O O O O O O Hf Hf O Hf O O O O O O Hf O O O Hf O Hf O Hf Hf O O O O O Hf O Hf O O O O O Hf Hf O Hf Hf O O O O O O O O Ca Mg O O Mg O Ca Ca O Mg O O O Mg Ca O", "tags": "1111001010010000000001011110000101010010101000101011001100011111111100112221222221112211211212121111121211121212221211212212121212211221211121221111111111111111", "positions_angstrom": [[6.843, 4.747, 8.898], [9.558, 0.488, 12.258], [1.514, 2.547, 10.639], [10.09, 9.942, 9.943], [0.617, 8.298, 5.599], [5.634, 7.336, 8.28], [5.011, 4.526, 12.753], [6.863, 6.361, 8.73], [9.847, 9.504, 11.496], [8.092, 10.269, 7.676], [0.619, 5.64, 5.735], [5.198, 8.002, 9.65], [3.835, 1.949, 5.109], [0.667, 4.243, 6.565], [4.625, 6.351, 7.454], [8.202, 0.136, 6.081], [4.425, 3.103, 7.351], [7.179, 9.641, 5.269], [0.771, 4.534, 8.164], [8.822, 2.155, 8.31], [4.677, 1.736, 8.189], [5.397, 4.18, 9.536], [8.435, 2.931, 6.943], [2.215, 9.757, 9.925], [6.621, 4.843, 12.531], [2.818, 6.253, 11.278], [4.294, 3.29, 10.343], [1.352, 7.004, 6.195], [7.817, 1.752, 5.958], [5.42, 7.312, 5.108], [9.778, 3.491, 6.243], [8.612, 8.529, 11.72], [3.579, 0.453, 5.752], [6.964, 0.348, 12.767], [2.006, 3.444, 6.132], [2.306, 9.197, 11.441], [9.753, 10.49, 5.601], [1.272, 7.04, 7.829], [3.074, 7.792, 11.507], [5.799, 8.831, 5.674], [3.198, 10.037, 12.475], [2.869, 7.014, 5.647], [1.92, 1.748, 11.939], [7.788, 0.97, 8.724], [6.238, 1.427, 8.513], [0.658, 9.84, 6.097], [7.84, 4.354, 10.131], [2.009, 0.063, 5.542], [10.462, 6.06, 10.062], [0.725, 9.852, 7.706], [7.774, 0.694, 10.328], [1.122, 1.57, 9.367], [3.978, 0.544, 7.33], [3.627, 3.347, 5.955], [0.124, 5.13, 11.397], [2.72, 3.63, 10.29], [5.976, 8.555, 7.267], [4.214, 4.76, 5.356], [7.401, 4.099, 7.466], [1.451, 5.797, 12.119], [0.79, 8.959, 11.998], [4.186, 1.791, 9.725], [7.915, 4.228, 11.732], [1.132, 5.912, 8.939], [8.074, 1.085, 11.89], [4.164, 5.519, 11.788], [0.934, 10.446, 9.196], [9.189, 5.175, 12.224], [4.566, 9.791, 5.191], [4.319, 6.324, 5.851], [0.275, 3.576, 10.98], [2.54, 6.009, 9.716], [6.998, 4.5, 21.16], [9.585, 2.746, 22.258], [4.334, 9.749, 22.251], [2.605, 3.536, 15.452], [9.587, 9.746, 22.256], [8.438, 1.0, 22.684], [5.588, 6.247, 20.675], [2.867, 6.248, 20.871], [1.751, 4.5, 21.162], [2.036, 6.156, 18.039], [6.822, 4.491, 19.068], [7.905, 2.763, 18.474], [9.584, 6.245, 22.258], [5.629, 4.502, 22.635], [6.348, 2.693, 17.279], [3.027, 7.57, 14.487], [0.378, 8.001, 22.624], [4.466, 0.601, 18.52], [4.811, 0.187, 14.366], [1.751, 8.0, 21.155], [10.332, 7.117, 14.634], [8.437, 4.5, 22.686], [2.848, 1.792, 14.536], [0.378, 4.495, 22.632], [0.994, 9.87, 14.732], [3.362, 9.898, 16.436], [2.942, 9.517, 14.544], [0.596, 2.796, 18.316], [6.977, 7.904, 19.056], [7.0, 7.994, 21.156], [8.582, 9.209, 14.94], [2.864, 2.751, 20.875], [7.143, 0.91, 19.126], [1.289, 4.152, 14.163], [9.101, 8.783, 17.744], [0.34, 2.742, 20.676], [4.847, 3.162, 18.511], [8.119, 6.245, 20.864], [0.382, 6.741, 17.257], [5.585, 2.757, 20.675], [7.001, 0.999, 21.157], [2.864, 9.75, 20.863], [10.122, 10.103, 18.693], [5.627, 1.001, 22.623], [6.055, 9.784, 18.436], [2.842, 9.772, 18.307], [8.438, 7.992, 22.684], [4.149, 5.049, 18.566], [8.113, 2.751, 20.87], [3.188, 8.003, 22.682], [9.438, 4.011, 18.227], [4.335, 2.751, 22.261], [9.513, 1.425, 18.196], [1.748, 0.999, 21.157], [1.578, 0.945, 19.058], [3.188, 0.998, 22.682], [5.852, 6.454, 16.564], [0.336, 9.75, 20.671], [5.628, 8.0, 22.628], [5.511, 6.555, 18.425], [6.652, 9.769, 14.542], [3.187, 4.502, 22.692], [4.336, 6.25, 22.26], [10.267, 8.629, 15.872], [5.587, 9.745, 20.668], [2.726, 5.572, 16.23], [6.267, 8.117, 13.628], [3.718, 2.694, 17.032], [0.343, 6.244, 20.678], [2.007, 7.981, 19.065], [0.378, 0.994, 22.63], [8.11, 9.746, 20.874], [9.09, 6.368, 18.542], [4.403, 6.349, 15.291], [4.487, 8.328, 18.37], [8.118, 2.688, 12.167], [1.469, 6.124, 14.467], [1.026, 2.774, 16.463], [8.416, 7.212, 13.571], [6.233, 8.781, 11.38], [6.273, 10.151, 16.531], [4.593, 0.984, 16.275], [0.952, 9.677, 17.36], [4.494, 4.564, 14.25], [1.57, 4.468, 19.003], [3.751, 1.378, 12.889], [0.695, 1.69, 13.9], [4.751, 3.065, 11.948]]}, "run_times": ["melt and quench of 2 cells with the learned potential PET-MAD, 64 runs (160 atoms): 2,110 to 10,808 s each on 4 vCPUs (AMD EPYC, Intel Xeon).", "r²SCAN relaxation, 128 runs (160 atoms): 82 to 822 s each on 16 vCPUs (AMD EPYC, Intel Xeon).", "HSE06 single point, 4 runs (160 atoms): 378 to 899 s each on 16 vCPUs (AMD EPYC, Intel Xeon)."]}